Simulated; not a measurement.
{"formula": "Mn3Rh", "space_group": "I4/mmm", "property": "magnetic ground state among collinear orders", "method": {"name": "r²SCAN", "program": "dft", "known_error": "On metals of V to Ni other than oxides and halides in our tests, it told rightly whether a magnet has a net moment or is an antiferromagnet in 82 of 96, made strong magnets' net moments 14% too large on average, and gave moments to 13 of 22 that have no magnetic order. Its competing phases and elements may have used any of our builds. Put on one zero, their energies agreed within 0.13 meV per atom in nine of ten, but about one magnetic run in fifty ended in another state."}, "notes": ["The moments are spins alone, and a site's is that within a sphere whose radius is about 0.4 of its atom's shortest bond.", "A label such as Mn1 counts that element's sites, in the structure's order.", "The polarisation is averaged over about 0.1 eV.", "Moments that are too large can reverse the polarisation's sign, as they do in iron.", "In our tests r²SCAN made most magnetic metals' net moments too large, a few by over half. A weak moment can be several times too large, and even a large one may not be real.", "r²SCAN's large moments on Mn made several metals' volumes over 5% too large in our tests."], "caution": "Some of these results are doubtful; see the notes after them.", "values": {"magnetic_order": "ferrimagnetic", "kind_of_order_is_decided_in_this_method": true, "net_moment_μB_per_formula_unit": 0.2, "magnetisation_T": 0.041, "site_moments_μB": {"Mn1": -3.68, "Mn2": [3.86, -3.89], "Mn3": 3.82, "Rh": 0.04}, "spin_polarisation_at_fermi_level_percent": 7, "list_of_orders": [{"order": "the ground state's order (spins opposed in none of the Mn1–Mn1 pairs at 2.78 Å, all of the Mn2–Mn2 pairs at 2.78 Å, half of the Mn2–Mn3 pairs at 2.78 Å and none of the Mn3–Mn3 pairs at 4.81 Å)", "energy_meV_per_magnetic_atom": -285}, {"order": "spins opposed in all of the Mn1–Mn1 pairs at 2.78 Å, all of the Mn2–Mn2 pairs at 2.78 Å, half of the Mn2–Mn3 pairs at 2.78 Å and all of the Mn3–Mn3 pairs at 4.81 Å", "energy_meV_per_magnetic_atom": -278}, {"order": "spins opposed in all of the Mn1–Mn1 pairs at 2.78 Å, none of the Mn2–Mn2 pairs at 2.78 Å, all of the Mn2–Mn3 pairs at 2.78 Å and none of the Mn3–Mn3 pairs at 4.81 Å", "energy_meV_per_magnetic_atom": -275}, {"order": "parallel spins", "energy_meV_per_magnetic_atom": 0}]}, "structure": {"cell": {"a": 3.839, "c": 15.272}, "sites": [["Mn", "4c", 0, 0.5, 0], ["Mn", "4d", 0, 0.5, 0.25], ["Mn", "4e", 0, 0, 0.1222], ["Rh", "4e", 0, 0, 0.3761]], "relaxed_in": "r²SCAN", "starting_structure": "a calculated one from the Alexandria database"}, "ground_state": {"method": "r²SCAN", "program": "dft", "energy_above_hull_meV_per_atom": 8}, "notes_on_the_results": {"notes": ["By their coarse meshes of k-points, the list's energies can be several meV off.", "The crystal lies 8 meV per atom above another structure of this formula, a measured one (COD 1523211) in space group Pm-3m.", "Spins are opposed in all of the Mn1–Mn3 pairs at 2.68 Å and in none of the Mn1–Mn1 pairs at 2.71 Å.", "This is the lowest state found from 24 collinear starts. The list's distances and energies, per Mn, are from rougher runs with fewer k-points, on the structure relaxed from parallel spins. With the two compared states relaxed and with the full k-points, this state lies 342 meV per Mn below parallel spins. The list leaves out further states, from −268 up.", "By our own fit to the orders' energies, the couplings compete. So a non-collinear order, which this search leaves out, is likely to be lower.", "In its magnetic order, a distortion shifts atoms by up to 0.02 Å, which is averaged out in the structure that is given."]}}